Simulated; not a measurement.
{"formula": "In2SnSe4", "space_group": "P-42m", "property": "relaxed structure and formation energy", "method": {"name": "r²SCAN+rVV10", "program": "dft"}, "notes": ["A learned potential took the relaxation's first steps, and DFT finished it. No distortion of lower symmetry was looked for, except any that an order of spins or orbitals brings, so the crystal may be unstable against one.", "The values with spin–orbit coupling rest on a further run, with no atom moved. All the others leave it out.", "The hull is built from a list of measured and predicted phases of these elements, in the same method. Most of those were relaxed by a learned potential and then loosely by DFT, which in a few left the potential's cell as it was.", "The formation energy is relative to fcc In, grey Sn and trigonal Se.", "With spin–orbit coupling a gap in r²SCAN+rVV10 is usually too narrow, so it needn't be nearer the real one than the gap without."], "caution": "Some of these results are doubtful; see the notes after them.", "values": {"formation_energy_eV_per_atom": -0.485, "energy_above_hull_meV_per_atom": 133, "cohesive_energy_eV_per_atom": 3.28, "band_gap_eV": 0.48, "gap_is_direct": false, "least_direct_gap_eV": 1.17, "density_g_per_cm3": 4.86, "volume_Å3_per_atom": 32.4, "magnetic_order": "none", "formation_energy_with_spin_orbit_eV_per_atom": -0.482, "band_gap_with_spin_orbit_eV": 0.37, "least_direct_gap_with_spin_orbit_eV": 1.13, "dimensions_of_bonding": 3, "is_polar": false, "nearest_neighbours_Å": {"In–Se": 2.61, "Sn–Se": 2.88}, "neighbours": {"In": "4 Se at 2.61 Å [InSe₄ tetrahedron, angles 104 to 121°]", "Sn": "4 Se at 2.88 Å [SnSe₄ tetrahedron, angles 103 to 113°]", "Se": "2 In at 2.61 Å (103° apart) and 1 Sn at 2.88 Å"}, "lowest_mixture_of_other_formulas": [{"formula": "In2Se3", "space_group": "I4_1/amd", "share_of_atoms": 0.714, "formation_energy_eV_per_atom": -0.674, "structure_is_by_analogy": true}, {"formula": "SnSe", "space_group": "Pnma", "share_of_atoms": 0.286, "formation_energy_eV_per_atom": -0.478, "structure_is_from": "the Materials Project"}], "energy_above_that_mixture_meV_per_atom": 133}, "structure": {"cell": {"a": 5.786, "c": 6.776}, "sites": [["In", "2e", 0.5, 0, 0], ["Sn", "1b", 0.5, 0.5, 0.5], ["Se", "4n", 0.2235, 0.2235, 0.2366]], "relaxed_in": "r²SCAN+rVV10", "before_relaxation": {"source": "a calculated one from the Alexandria database", "space_group": "P-42m", "cell": {"a": 5.893, "c": 6.867}, "sites": [["In", "2e", 0.5, 0, 0], ["Sn", "1b", 0.5, 0.5, 0.5], ["Se", "4n", 0.2257, 0.2257, 0.2357]]}}, "notes_on_the_results": {"notes": ["With a gap as narrow as this crystal's, r²SCAN+rVV10 can put the wrong valley lowest, as it does in Ge.", "In a separate calculation of its elastic constants at 0 K, a strain lowered the structure's energy, so it came out mechanically unstable. These values are for it undistorted.", "Through its 4 Se, In shares corners with 4 In (In–Se–In 103°) and 4 Sn. Through its 4 Se, Sn shares corners with 8 In.", "Another structure of this formula, one from Alexandria in space group C2/m, lies 95 meV per atom below the crystal. That structure has a formation energy of −0.580 eV per atom and 26.9 Å³ per atom, and is listed with 7 atoms in its primitive cell. On its own mesh of k-points, that structure's gap is zero in r²SCAN+rVV10.", "No moments survive from a start with parallel spins.", "The band gap is indirect, from a point near k = (0.5, 0.19, 0) to A. The least direct gap lies at X. Here k is in the reciprocal axes of the conventional cell.", "In r²SCAN+rVV10, a gap as narrow as this crystal's is often half the real one, or less."], "on_the_method": {"known_error": "On compounds with a large volume per atom in our tests, it missed measured formation enthalpies by 0.06 eV per atom and volumes by 1.7% on average. Its competing phases and elements may have used any of our builds. Put on one zero, their energies agreed within 0.13 meV per atom in nine of ten, but about one magnetic run in fifty ended in another state."}}, "run_times": {"relaxation_and_ground_state": ["The learned potential PET-MAD, first guess at the structure, which DFT may not use (7 atoms): 12 s on 4 vCPUs (AMD EPYC).", "r²SCAN+rVV10 single point, 3 runs (7 atoms): from 10 s (36 k-points, spin-polarised) to 13 s (192 k-points) on 4 vCPUs (AMD EPYC), summing to 33 s.", "r²SCAN+rVV10 relaxation (7 atoms, 5×5×5 k-mesh, 6 steps): 24 s on 4 vCPUs (AMD EPYC).", "r²SCAN+rVV10 single point with band energies, 4 runs (7 atoms, 96 k-points): from 12 s (bands at 10 k-points) to 35 s (bands at 80 k-points) on 4 vCPUs (AMD EPYC), summing to 86 s.", "r²SCAN+rVV10+SOC single point with band energies, 2 runs (7 atoms, 54 k-points): 10 s (with a search for the band edges over many further k-points) and 11 s (bands at 12 k-points) on 16 vCPUs (AMD EPYC).", "Together these used 16 vCPU-minutes."]}}